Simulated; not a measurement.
{"film": "amorphous In–Zn oxide (In:Zn = 1:5)", "defect": "one added H", "method": "Plane-wave PAW DFT in VASP 6.6.1, with the potentials In_d, Ga_d_GW, Zn, O and H, at 450 eV, in a periodic amorphous cell of about 72 metal atoms, made self-consistent at the one k-point (¼, ¼, ¼). Each run begins with a rough one in PBEsol, which in a charged cell gives a BRMIX warning, as it starts from neutral atoms. Every run is a single point at a structure that r²SCAN relaxed in our DFT code, in a cell that a learned potential had quenched. A defect's structure is a minimum from a search about one site. It needn't be the lowest there, nor its charge the stable one. The cell has one defect for about 100 O, and a uniform background cancels any charge. Its O are matched to the perfect film's by the least movement, which also names any vacant site, and a distance from the defect is from the nearest of that site and its H. r²SCAN and LAK are meta-GGAs, and HSE06 is a screened hybrid. A shift is a core electron's binding energy, as XPS sees it, less its element's mean in the perfect cell. An initial-state shift has no hole, and is that of the depth of r²SCAN's 1s level, for the metals too. A shift with the hole comes from the cost in total energy of taking an electron from one atom's O 1s, In 3d, Ga 2p or Zn 2p shell and out of the cell, while the valence electrons relax, without spin, and the atoms and the other core electrons are held. That cost less the 1s level's depth is set against its mean over eight O, or two atoms of that metal, drawn at random from the perfect cell, and the difference is added to the initial-state shift. A defect's cell is aligned with the perfect one on the levels of the half of the atoms that lie furthest from the defect. The atoms described are any hydroxyl's O, the nearest metal to any H on metal and, where electrons are trapped, the nearby metal or pair of metals whose spheres gain most s electrons in r²SCAN. Beside an H, those must also match the metals that hold the electrons in our DFT code. If that leaves no O or no metal, the most changed one is added, which is that within 4 Å whose 1s level the defect moves most, up or down. In, Ga and Zn count as bonded to O within 2.65, 2.35 and 2.5 Å, and to H within 2.45, 2.2 and 2.25, and H to O within 1.3.", "film's_making": "The film is modelled by 6 cubic, periodic and stoichiometric cells of 150 atoms, with no surface and no hydrogen of their own. A learned potential cooled each from a melt, at 30 K/ps from 1,900 to 700 K, at no pressure. Most compositions were cooled more slowly, but those like this one then tend to crystallise. 2 more of this film's cells were dropped for beginning to crystallise. r²SCAN relaxed the cells to zero pressure, though a cube keeps a shear stress of about 1 GPa, and aged them: it put a vacancy (neutral, and +2) or a proton at each O, or a hydride beside each metal atom, relaxed, undid that and relaxed again, and kept any form that was over 0.04 eV lower with no O–O or metal–metal bond. A wider search can still find lower ones. A sputtered or ALD film isn't made so, and its structure may differ.", "known_errors": "An initial-state shift can have the wrong sign beside a defect: in our first 450 or so defects, r²SCAN's hole added 0.4 to 1.0 eV at a hydroxyl, and took 0.3 to 1.0 eV from a metal with trapped electrons, 0.2 ± 0.1 from a hydride's metal and 0.1 ± 0.2 from an O beside a vacancy. Beside a charged defect that was alone, with no free carriers, the shifts would be roughly 0.2 eV higher for each positive charge and lower for each negative one, which can be 100% of them, and that isn't added. The few drawn atoms leave the zero of the shifts with a hole unsure by about 0.04 eV, or 8% of a shift of 0.5 eV. In five defects' cells, a cutoff of 600 eV or four k-points moved r²SCAN's shifts by at most 0.01 eV, or 2% of their mean size. Between gases, such shifts were within about 5% of those of PySCF with all electrons, though each metal had only two or three gases. No larger cell was tried, and no second code has repeated a film.", "lab_check": "Against hydroxyls' measured O 1s shifts in eight crystalline hydroxides and oxyhydroxides, r²SCAN's were 14% (0.16 eV) off on average, mostly too small, which passes our bar of 25%. LAK's and HSE06's were 12% off. In amorphous InGaZnO₄, ZnGa₂O₄ and ZnAl₂O₄, seven separations of O 1s from a metal's line, less the same in that metal's own oxide, were 92% (0.23 eV) off in r²SCAN, which misses that bar, though the sources themselves scatter by 0.1 to 0.3 eV. The shifts of metal–metal bonds in GaSe and InSe had the right sign and were 33% too small, but are too few for a test. No shift at a vacancy or a hydride was checked.", "series": "XPS shifts: added H atoms in amorphous In–Zn oxide (In:Zn = 1:5)", "cell": {"name": "cell 4, site 113", "atoms_with_no_defect": "In12 Zn60 O78", "side_Å": 12.29, "film's_density_g/cm³": 5.92}, "charge": "+1", "hydrogen_is": "a hydroxyl", "atoms_within_4_Å_of_the_defect_or_described_below,_by_their_numbers_in_this_cell,_xyz_in_Å": "H 150: 0.00 0.00 0.00; O 129: -1.00 0.16 0.18; O 146: 1.33 -0.60 -0.16; Zn 59: -1.58 -0.90 -1.42; Zn 70: -1.01 -0.39 2.07; Zn 33: -1.65 1.80 -0.80; Zn 46: 0.92 -2.34 0.65; Zn 31: 2.51 0.41 0.96; In 11: 1.75 -0.71 -2.20; O 75: -0.22 2.90 -0.17; Zn 20: 0.83 2.44 1.37; O 140: -0.10 -1.84 -2.35; O 113: 0.31 -1.79 2.44; O 143: -1.70 0.75 -2.52; O 99: 1.45 1.38 -2.60; O 131: 1.73 1.05 2.60; O 103: 2.66 2.21 0.08; Zn 32: 1.45 2.88 -1.33; O 112: -2.46 -1.72 1.87; O 138: -0.65 -3.48 0.14; O 102: -1.28 0.98 3.42; Zn 34: 1.81 -0.85 3.27; O 145: -3.15 -1.96 -1.12; Zn 24: -0.21 1.40 -3.64", "atoms": [{"line": "O 1s of atom 129", "is": "a hydroxyl's O", "neighbours_(and_how_many_O_each_metal_has)": "Zn at 1.97 Å (4 O), Zn at 2.01 Å (4 O), Zn at 2.02 Å (4 O); H at 1.032 Å", "from_the_defect_Å": 1.03, "in_the_perfect_film": "Zn at 1.91 Å (4 O), Zn at 1.96 Å (4 O), Zn at 2.01 Å (4 O), Zn at 2.24 Å (4 O)", "moved_from_there_Å": 0.23, "initial-state_shift_in_r²SCAN_eV": 0.37, "of_which_the_change_from_the_perfect_film_eV": 0.72, "shift_with_the_hole_eV": {"r²SCAN": 1.01, "LAK": 1.12, "HSE06": 1.02}}, {"line": "Zn 2p of atom 70", "is": "the most changed metal within 4 Å", "neighbours": "O at 1.94, 1.97, 1.97 and 1.99 Å; nearest metal Zn at 2.76 Å", "from_the_defect_Å": 2.33, "in_the_perfect_film": "O at 1.91, 1.91, 2.01 and 2.03 Å; nearest metal Zn at 2.64 Å", "moved_from_there_Å": 0.27, "initial-state_shift_in_r²SCAN_eV": -0.27, "of_which_the_change_from_the_perfect_film_eV": -0.17, "shift_with_the_hole_eV": {"r²SCAN": -0.23, "LAK": -0.25, "HSE06": -0.23}}], "other_atoms_within_4_Å": {"columns": "the atom (and its neighbours), its distance from the defect in Å, its initial-state shift in r²SCAN, and the change in that from the perfect film, in eV", "rows": ["O 146 (InZn2, was InZn3) 1.47 -0.17 -0.14", "Zn 59 (4 O) 2.31 0.04 0.14", "Zn 33 (4 O) 2.57 -0.01 0.08", "Zn 46 (4 O) 2.60 -0.03 -0.08", "Zn 31 (4 O) 2.72 0.04 -0.09", "In 11 (5 O) 2.90 0.04 -0.10", "O 75 (Zn4) 2.91 0.18 0.00", "Zn 20 (4 O) 2.92 0.66 0.10", "O 140 (InZn3) 2.99 0.19 -0.06", "O 113 (Zn4) 3.05 -0.54 -0.03", "O 143 (Zn4) 3.14 -0.06 0.06", "O 99 (InZn3) 3.28 0.48 -0.13", "O 131 (Zn4) 3.29 0.20 -0.09", "O 103 (InZn4, was Zn4) 3.46 0.32 -0.02", "Zn 32 (4 O) 3.49 0.19 -0.15", "O 112 (Zn4) 3.54 -0.17 0.01", "O 138 (Zn4) 3.54 0.15 -0.17", "O 102 (InZn3) 3.78 0.08 -0.16", "Zn 34 (4 O) 3.83 -0.32 -0.12", "O 145 (Zn4) 3.88 0.08 0.09", "Zn 24 (4 O) 3.91 -0.36 -0.04"]}, "initial-state_shifts_in_r²SCAN_of_the_cell's_77_O_other_than_a_hydroxyl's": {"mean_change_from_the_perfect_film_of_the_12_within_4_Å_eV": -0.05, "greatest_eV": {"here": 0.63, "at_the_same_sites_in_the_perfect_film": 0.67}, "number_over_+0.8_eV": {"here": 0, "at_the_same_sites_in_the_perfect_film": 0}}, "rough_addition_to_the_shifts_beside_the_defect_if_it_were_alone,_with_no_background_or_free_carriers,_as_a_point_charge_in_the_film's_calculated_static_permittivity_eV": 0.23, "mean_seconds_for_one_hole_on_16_vCPUs,_with_the_last_two_starting_from_r²SCAN's_orbitals": {"the start in PBEsol": 226, "r²SCAN": 336, "LAK": 526, "HSE06": 2227}, "run_times": ["r²SCAN ground state, with core levels and field gradients, in VASP, 2 runs (150 to 151 atoms): 434 to 481 s each on 16 vCPUs (AMD EPYC).", "single points with a core hole in r²SCAN, then LAK, then HSE06, in VASP, 2 runs (151 atoms): 3,306 to 3,326 s each on 16 vCPUs (AMD EPYC).", "LAK ground state, with core levels and field gradients, in VASP (151 atoms): 434 s on 16 vCPUs (AMD EPYC).", "HSE06 ground state, with core levels and field gradients, in VASP (151 atoms): 1,479 s on 16 vCPUs (AMD EPYC)."]}